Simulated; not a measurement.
{"material": "amorphous SiO₂/largely crystalline HfO₂ with an oxide layer of La, at 10.9×10¹⁴ cations/cm²", "family": "thinner and thicker dipole layers between amorphous silica and largely crystalline hafnia", "design": {"dopant": "La", "codopant": null, "share": 50, "cations": 12}, "added_cations_1e14_per_cm2": {"La": 10.88}, "method": "Learned potentials made this structure. NEP89 quenched the two films, and PET-MAD relaxed them, and then, with every mass set to 25 u, melted the middle of the stack at 5000 K, held it at 3200 K for 4.5 ps, cooled it to 1400 K in 9 ps and then to 100 K, and relaxed it. r²SCAN at 500 eV (PAW, Γ point, dipole correction) then relaxed it for up to 12 steps, towards 0.12 eV/Å. Atoms tagged 0 stayed where the potentials put them, and those tagged 2 moved as one body. The undoped stacks' and crystalline oxides' values were calculated beforehand in the DFT code, with the same PAW files. A threshold shift is the vacuum step of a blank, which is the same stack with a layer of HfO₂, less this stack's. The blank's layer has as many cations as this one. What HSE06 adds to the blank is taken from a blank with eight. No cell was tested for whether bonds still join the silica to the hafnia.", "check_against_measurements": "At this dose the method failed its check. With La, Al and Y, mean shifts from the blank were 0.37 V off, where predicting no shift gives 0.29, though the three came out in the measured order. From the stack with no layer, which wasn't the check's zero, they were 0.20 V off. The measured values were interpolated or scaled from other doses, and the other elements and quantities are unchecked at this one. Measured with La alone, in other stacks: −55 mV for each 10¹⁴/cm² (Suarez-Segovia et al., IEEE Electron Device Letters), and −0.35 V from a cap of unknown dose (Sato et al., VLSI Symposium 2008).", "limits": "There is no silicon channel, gate metal or fixed charge, and the layer was put at the interface by hand. The potentials have no explicit long-range electrostatics. PET-MAD's energies favour large dipoles more than r²SCAN's do, so it probably exaggerates differences between layers. The slab's free faces can set its gap. The melt's height is fixed by an assumed volume for each oxide, which the added thickness mostly repeats.", "note": "This is one small glass. Its step scatters from glass to glass by 0.6 to 1.2 V, depending on the layer, so only the mean of many is a prediction. A state's shares are as the DFT code divides it among the atoms, and another division would give other shares.", "zero_of_the_shifts": "The blank only adds HfO₂ to HfO₂, which should shift nothing, yet its vacuum step lies 0.41 ± 0.05 V from that of the stack with no layer, for an unknown cause. So the zero of these shifts is unsure by about that much, and those from the blank were mostly more negative than the measured ones.", "threshold_shift_of_all_cells_V": {"mean": -0.911, "standard_error": 0.063, "cells": 128, "mean_from_the_stack_with_no_layer": -0.501}, "r2SCAN": {"vacuum_step_hafnia_less_silica_eV": -1.212, "slab_gap_eV": 4.354, "highest_filled_state_shares": {"O": 0.94, "Si": 0.0, "Hf": 0.03, "La": 0.02}, "lowest_empty_state_shares": {"O": 0.3, "Si": 0.01, "Hf": 0.09, "La": 0.6}, "threshold_shift_V": -0.812, "largest_force_left_eV_per_angstrom": 0.101, "dopants": {"La": {"effective_coordination_number": 5.69, "oxygen_bond_angstrom": 2.446, "share_of_its_oxygens_on_Si": 0.57, "share_of_its_oxygens_on_Hf": 0.32}}, "Si_O_Si_bridges": 39, "oxygens_on_one_Si": 19, "O_O_bonds": 0}, "structure_from_the_learned_potentials": {"cell_angstrom": [10.5, 10.5, 31.0], "elements": "O Si Si Si O O O Si O O O O O O O Si O O Si Si O O Si O O Si O O Si O Si O Si O Si O O O Si O O O O O Si Si O O O Si O O O O Si O O Si O O O O O Si O Si O Si Si Si O O O O O Hf O Hf O O Hf Hf Hf Hf Hf O O O Hf O O O O Hf O Hf O O O O O O O O O O O O O Hf O Hf Hf O Hf Hf O O O O Hf Hf O O O Hf O O Hf O Hf Hf Hf O O O Hf O O O O Hf O O La O La O La O La O O O O O La O O La La La O La La O O O O La O La O O", "tags": "111010100110101011000100100011101000011111101111011010101000010100111010111121111111212121222221221212221222122122211111211122211122221122122121111111111111111111111111111111", "positions_angstrom": [[3.247, 9.234, 14.124], [7.556, 9.158, 10.326], [4.163, 7.98, 14.676], [6.634, 8.382, 7.467], [8.778, 9.44, 17.418], [3.826, 2.789, 8.782], [7.92, 1.767, 15.392], [9.465, 2.589, 8.235], [0.504, 2.255, 7.771], [10.013, 6.376, 14.558], [0.843, 7.182, 10.589], [0.215, 10.23, 7.729], [6.653, 8.768, 11.617], [9.564, 5.928, 6.048], [7.952, 0.21, 10.473], [0.152, 10.073, 6.093], [3.037, 6.884, 11.841], [8.562, 1.852, 12.446], [8.408, 1.641, 5.798], [4.251, 2.934, 7.242], [5.741, 6.997, 7.469], [7.773, 6.446, 15.868], [5.97, 5.375, 7.39], [7.142, 5.053, 6.326], [6.153, 6.298, 11.212], [5.689, 0.572, 6.06], [8.088, 7.968, 6.924], [10.138, 7.206, 8.358], [1.524, 1.434, 11.522], [5.336, 7.598, 13.608], [6.193, 4.823, 10.489], [8.391, 1.663, 7.433], [3.386, 3.597, 10.128], [6.766, 9.087, 8.909], [2.854, 0.858, 6.106], [1.548, 0.157, 5.434], [4.211, 0.313, 5.39], [1.477, 1.064, 9.903], [9.845, 7.052, 9.916], [10.057, 1.187, 16.84], [4.708, 4.22, 10.803], [7.812, 6.953, 13.184], [1.123, 5.288, 12.276], [4.683, 4.481, 6.943], [8.4, 6.036, 14.427], [6.433, 7.363, 12.414], [8.151, 4.492, 13.987], [9.374, 2.311, 9.884], [3.076, 2.492, 6.181], [9.087, 1.153, 11.079], [9.169, 5.694, 10.348], [6.43, 4.784, 8.826], [8.936, 8.32, 10.379], [9.149, 4.119, 7.838], [8.609, 2.075, 16.805], [2.651, 0.53, 7.716], [2.372, 0.328, 12.42], [9.586, 7.378, 6.825], [9.504, 0.503, 5.4], [8.792, 3.213, 5.399], [6.974, 1.133, 5.21], [2.431, 1.22, 14.887], [6.045, 9.573, 6.554], [3.306, 0.367, 13.781], [5.433, 1.809, 7.097], [8.686, 4.574, 6.345], [2.798, 2.626, 11.285], [10.065, 10.344, 17.857], [1.966, 6.033, 11.053], [1.196, 0.878, 8.35], [10.453, 0.443, 11.614], [10.424, 8.464, 5.927], [10.267, 2.628, 20.078], [3.287, 2.652, 20.183], [1.482, 2.607, 22.083], [8.544, 6.594, 20.432], [10.232, 1.203, 23.975], [3.28, 4.018, 21.662], [6.64, 2.648, 20.158], [6.776, 5.383, 20.093], [4.987, 1.31, 20.288], [10.229, 3.98, 21.658], [10.223, 9.176, 21.673], [6.759, 9.322, 21.691], [6.732, 4.982, 25.364], [8.509, 5.112, 21.899], [4.983, 8.934, 25.728], [5.002, 5.134, 21.875], [4.983, 7.566, 24.258], [1.491, 5.122, 21.757], [3.227, 3.732, 23.778], [6.732, 6.45, 23.969], [10.235, 3.731, 23.781], [10.231, 4.981, 25.367], [3.23, 1.202, 23.973], [8.368, 1.418, 20.234], [4.979, 3.685, 25.728], [1.484, 8.931, 25.73], [4.902, 7.862, 22.054], [10.231, 6.45, 23.974], [4.984, 2.589, 22.113], [1.484, 3.684, 25.74], [1.481, 0.874, 25.79], [8.482, 0.877, 25.789], [4.6, 8.365, 16.209], [8.478, 6.129, 25.787], [6.739, 3.73, 23.781], [4.983, 0.875, 25.782], [8.359, 6.826, 18.396], [4.982, 2.316, 24.257], [6.739, 8.979, 23.775], [1.556, 1.438, 20.334], [1.481, 7.566, 24.255], [1.48, 6.127, 25.788], [8.482, 7.568, 24.256], [1.472, 6.547, 20.259], [6.745, 0.064, 19.989], [10.274, 7.866, 20.157], [10.205, 5.29, 19.998], [3.297, 5.44, 19.99], [10.232, 10.228, 25.361], [3.195, 9.202, 21.647], [1.538, 7.83, 22.07], [9.09, 3.639, 16.974], [3.233, 6.451, 23.973], [6.734, 10.231, 25.36], [10.234, 8.98, 23.774], [1.331, 10.378, 21.681], [6.725, 3.981, 21.684], [8.497, 7.865, 22.122], [1.481, 2.318, 24.264], [8.484, 2.32, 24.262], [3.231, 10.227, 25.36], [8.487, 3.685, 25.739], [3.167, 8.009, 19.949], [10.069, 0.183, 19.467], [3.231, 4.98, 25.365], [6.735, 1.202, 23.97], [8.478, 2.578, 22.023], [4.983, 6.128, 25.79], [8.485, 8.934, 25.731], [5.008, 6.589, 20.385], [3.231, 8.979, 23.773], [6.763, 7.966, 20.228], [9.994, 7.402, 16.804], [3.042, 6.769, 14.811], [0.706, 3.709, 17.941], [4.985, 10.385, 21.794], [3.519, 5.983, 17.119], [4.81, 0.901, 13.777], [4.053, 2.369, 16.472], [0.812, 9.381, 17.485], [1.352, 6.251, 18.124], [7.946, 1.64, 18.189], [5.332, 6.861, 18.357], [4.616, 3.616, 14.462], [6.627, 8.862, 18.018], [2.255, 3.995, 16.232], [2.369, 4.893, 9.932], [6.464, 2.64, 13.45], [10.271, 0.886, 14.216], [7.063, 4.975, 17.684], [7.148, 3.849, 11.321], [3.015, 9.799, 17.965], [2.552, 4.038, 13.763], [4.962, 4.207, 17.34], [0.819, 2.501, 12.653], [8.581, 10.401, 21.678], [4.81, 0.724, 18.179], [1.21, 7.829, 13.247], [3.182, 0.106, 20.12], [9.446, 4.198, 11.958], [0.038, 9.277, 14.477], [1.841, 1.567, 18.288]]}, "structure_after_r2SCAN": {"cell_angstrom": [10.5, 10.5, 31.0], "elements": "O Si Si Si O O O Si O O O O O O O Si O O Si Si O O Si O O Si O O Si O Si O Si O Si O O O Si O O O O O Si Si O O O Si O O O O Si O O Si O O O O O Si O Si O Si Si Si O O O O O Hf O Hf O O Hf Hf Hf Hf Hf O O O Hf O O O O Hf O Hf O O O O O O O O O O O O O Hf O Hf Hf O Hf Hf O O O O Hf Hf O O O Hf O O Hf O Hf Hf Hf O O O Hf O O O O Hf O O La O La O La O La O O O O O La O O La La La O La La O O O O La O La O O", "tags": "111010100110101011000100100011101000011111101111011010101000010100111010111121111111212121222221221212221222122122211111211122211122221122122121111111111111111111111111111111", "positions_angstrom": [[3.279, 9.025, 13.665], [7.552, 9.179, 10.31], [4.116, 7.841, 14.41], [6.634, 8.382, 7.467], [8.766, 9.436, 17.105], [3.826, 2.789, 8.782], [7.94, 1.652, 15.102], [9.465, 2.589, 8.235], [0.504, 2.255, 7.771], [9.919, 6.227, 14.367], [0.868, 7.229, 10.508], [0.215, 10.23, 7.729], [6.606, 8.791, 11.572], [9.564, 5.928, 6.048], [7.929, 0.233, 10.443], [0.152, 10.073, 6.093], [3.019, 6.538, 11.805], [8.579, 1.847, 12.393], [8.408, 1.641, 5.798], [4.251, 2.934, 7.242], [5.741, 6.997, 7.469], [7.638, 6.638, 15.642], [5.97, 5.375, 7.39], [7.142, 5.053, 6.326], [6.154, 6.316, 11.049], [5.689, 0.572, 6.06], [8.088, 7.968, 6.924], [10.138, 7.206, 8.358], [1.504, 1.495, 11.507], [5.349, 7.382, 13.468], [6.141, 4.806, 10.445], [8.391, 1.663, 7.433], [3.336, 3.625, 10.065], [6.766, 9.087, 8.909], [2.854, 0.858, 6.106], [1.548, 0.157, 5.434], [4.211, 0.313, 5.39], [1.486, 1.086, 9.897], [9.821, 7.072, 9.904], [10.054, 1.169, 16.59], [4.622, 4.294, 10.76], [7.857, 6.938, 12.96], [0.937, 5.248, 12.048], [4.683, 4.481, 6.943], [8.276, 6.051, 14.281], [6.441, 7.33, 12.267], [7.886, 4.514, 13.96], [9.381, 2.32, 9.871], [3.076, 2.492, 6.181], [9.092, 1.153, 11.031], [9.162, 5.718, 10.348], [6.43, 4.784, 8.826], [8.941, 8.35, 10.39], [9.149, 4.119, 7.838], [8.599, 2.041, 16.503], [2.651, 0.53, 7.716], [2.329, 0.406, 12.426], [9.586, 7.378, 6.825], [9.504, 0.503, 5.4], [8.792, 3.213, 5.399], [6.974, 1.133, 5.21], [2.388, 0.605, 15.074], [6.045, 9.573, 6.554], [3.252, 0.178, 13.757], [5.433, 1.809, 7.097], [8.686, 4.574, 6.345], [2.755, 2.691, 11.25], [10.05, 10.306, 17.58], [1.868, 5.954, 10.891], [1.196, 0.878, 8.35], [10.444, 0.412, 11.552], [10.424, 8.464, 5.927], [10.262, 2.595, 19.702], [3.284, 2.61, 19.798], [1.483, 2.577, 21.693], [8.534, 6.554, 20.083], [10.221, 1.183, 23.573], [3.276, 3.977, 21.262], [6.616, 2.621, 19.788], [6.777, 5.338, 19.743], [4.977, 1.258, 19.858], [10.219, 3.947, 21.265], [10.204, 9.171, 21.265], [6.734, 9.292, 21.287], [6.721, 4.962, 24.962], [8.504, 5.079, 21.542], [4.972, 8.914, 25.326], [4.985, 5.112, 21.501], [4.972, 7.546, 23.856], [1.486, 5.087, 21.376], [3.216, 3.712, 23.376], [6.721, 6.43, 23.567], [10.224, 3.711, 23.379], [10.22, 4.96, 24.964], [3.219, 1.182, 23.57], [8.335, 1.383, 19.893], [4.968, 3.665, 25.326], [1.473, 8.911, 25.328], [4.899, 7.834, 21.676], [10.22, 6.43, 23.571], [4.972, 2.569, 21.728], [1.473, 3.664, 25.338], [1.47, 0.853, 25.388], [8.471, 0.857, 25.387], [4.516, 8.326, 15.912], [8.467, 6.109, 25.385], [6.728, 3.709, 23.378], [4.972, 0.855, 25.38], [8.346, 6.773, 18.064], [4.971, 2.296, 23.855], [6.728, 8.959, 23.373], [1.563, 1.401, 19.957], [1.47, 7.545, 23.853], [1.47, 6.107, 25.386], [8.471, 7.548, 23.854], [1.459, 6.519, 19.904], [6.742, 0.037, 19.621], [10.26, 7.832, 19.771], [10.189, 5.253, 19.632], [3.286, 5.385, 19.595], [10.221, 10.208, 24.959], [3.182, 9.166, 21.228], [1.524, 7.798, 21.671], [9.068, 3.608, 16.602], [3.222, 6.431, 23.571], [6.723, 10.211, 24.958], [10.223, 8.96, 23.372], [1.331, 10.341, 21.306], [6.705, 3.943, 21.302], [8.487, 7.844, 21.728], [1.47, 2.298, 23.862], [8.473, 2.3, 23.86], [3.22, 10.207, 24.958], [8.476, 3.665, 25.337], [3.192, 7.929, 19.568], [10.05, 0.143, 19.179], [3.22, 4.96, 24.962], [6.724, 1.182, 23.568], [8.462, 2.552, 21.644], [4.972, 6.108, 25.388], [8.474, 8.914, 25.329], [5.002, 6.554, 20.031], [3.22, 8.959, 23.371], [6.734, 7.917, 19.843], [10.006, 7.386, 16.545], [2.97, 6.671, 14.596], [0.673, 3.663, 17.575], [4.953, 10.348, 21.386], [3.484, 5.896, 16.919], [4.691, 0.864, 13.865], [3.987, 2.328, 16.15], [0.795, 9.335, 17.25], [1.314, 6.219, 17.777], [7.916, 1.656, 17.875], [5.357, 6.746, 17.991], [4.665, 3.64, 14.213], [6.638, 8.654, 17.539], [2.243, 3.966, 15.861], [2.275, 4.853, 9.746], [6.426, 2.536, 13.303], [10.278, 0.784, 14.089], [7.023, 4.889, 17.372], [7.059, 3.796, 11.267], [2.998, 9.839, 17.452], [2.731, 4.363, 13.449], [4.948, 4.12, 17.098], [0.777, 2.511, 12.634], [8.556, 10.374, 21.334], [4.817, 0.73, 17.807], [1.055, 7.754, 13.068], [3.154, 0.053, 19.696], [9.345, 4.207, 11.996], [-0.023, 9.098, 14.378], [1.82, 1.592, 17.922]]}, "run_times": ["melt and quench of 2 cells with the learned potential PET-MAD, 64 runs (174 atoms): 2,395 to 6,739 s each on 4 vCPUs (AMD EPYC, Intel Xeon).", "r²SCAN relaxation, 128 runs (174 atoms): 139 to 1,175 s each on 16 vCPUs (AMD EPYC, Intel Xeon).", "HSE06 single point, 4 runs (174 atoms): 492 to 1,382 s each on 16 vCPUs (AMD EPYC, Intel Xeon)."]}